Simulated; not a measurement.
{"formula": "Ni14AlSb", "space_group": "P4/mmm", "property": "band gap", "method": {"name": "HSE06, without phonons or spin–orbit coupling", "program": "dft", "known_error": "In our tests HSE06 closed several narrow gaps, of up to 0.3 eV, and an optical one of 0.75 eV. A zero can also be false where the real crystal has a lower symmetry."}, "notes": ["The run keeps the crystal's symmetry, so it could miss a gap that needs orbitals or charges to order.", "The remaining notes are on the crystal's structure and ground state.", "r²SCAN can give a metal moments that are too large, or that the real one lacks, and can choose the wrong order."], "caution": "The crystal's structure or ground state is in some doubt; see the notes after the results.", "values": {"band_gap_eV": 0.0}, "structure": {"cell": {"a": 5.036, "c": 7.056}, "sites": [["Ni", "1a", 0, 0, 0], ["Ni", "1c", 0.5, 0.5, 0], ["Ni", "2e", 0, 0.5, 0.5], ["Ni", "2f", 0, 0.5, 0], ["Ni", "8r", 0.2459, 0.2459, 0.2389], ["Al", "1b", 0, 0, 0.5], ["Sb", "1d", 0.5, 0.5, 0.5]], "relaxed_in": "r²SCAN", "starting_structure": "a calculated one from the Alexandria database"}, "ground_state": {"method": "r²SCAN", "program": "dft", "energy_above_hull_meV_per_atom": 45, "band_gap_eV": 0.0, "band_gap_with_spin_orbit_eV": 0.0, "magnetic_order": "ferromagnetic", "kind_of_order_is_decided_in_this_method": false}, "notes_on_the_results": {"notes": ["Neither spin has a gap at the Fermi level in HSE06.", "The remaining notes are on the crystal's structure and ground state.", "The magnetic order is undecided, since the lowest states are too close to rank with confidence."]}, "run_times": {"this_property": ["HSE06 single point with band energies (16 atoms, 108 k-points, bands at 12 k-points, spin-polarised): 1.9 min on 16 vCPUs (AMD EPYC).", "HSE06 single point, with its SCF unconverged, 2 runs (16 atoms, 108 k-points, spin-polarised): 2.0 to 3.6 min each on 16 vCPUs (AMD EPYC).", "Together these used 2.0 vCPU-hours."]}}